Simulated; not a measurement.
{"formula": "La5Ir2", "space_group": "C2/c", "property": "Bader charges", "method": {"name": "r²SCAN, with Bader's analysis of the density", "program": "our DFT code", "known_error": "In our tests on over 100 crystals, our DFT code's and VASP's mean charges of an element differed by 0.01 e in the median, and by about 0.3 e at most, in perchlorates, where our DFT code's match a calculation with all the electrons."}, "notes": ["Sites are numbered by element in the order of the structure's list, and are given only where an element's atoms differ by 0.05 e or more.", "A Bader charge is not an oxidation state: in a salt it's usually smaller, and in an alloy it also counts how the atoms share the space.", "Our own script averages the atoms' charges, and gives any maximum of the density on a bond between two like atoms of a non-metal or metalloid to those atoms.", "Electrons between the atoms, as in an electride, count as an atom's unless the density has a maximum there.", "The values leave out spin–orbit coupling."], "caution": "The crystal's structure or ground state is in some doubt; see the notes after the results.", "values": {"mean_charges_e": {"La": 0.92, "Ir": -2.3}, "charges_of_unlike_sites_e": {"La1": 1.11, "La2": 0.89, "La3": 0.85}, "mean_basin_volumes_Å3": {"La": 29.0, "Ir": 34.8}}, "structure": {"cell": {"a": 17.014, "b": 6.845, "c": 7.393, "beta": 94.97}, "sites": [["La", "4e", 0, 0.0736, 0.25], ["La", "8f", 0.0912, 0.3935, 0.9095], ["La", "8f", 0.2157, 0.064, 0.3294], ["Ir", "8f", 0.1126, 0.2097, 0.5812]], "relaxed_in": "r²SCAN", "starting_structure": "a calculated one from the Materials Project"}, "ground_state": {"method": "r²SCAN", "program": "our DFT code", "energy_above_hull_meV_per_atom": 0, "magnetic_order": "ferromagnetic", "kind_of_order_is_decided_in_this_method": false}, "notes_on_the_results": {"notes": ["The remaining notes are on the crystal's structure and ground state.", "The magnetic order is undecided, since the lowest states are too close to rank with confidence. DFT often gives a metal weak moments that the real one lacks, so this one's may not be real."]}, "run_times": {"this_property": ["Our DFT code, r²SCAN single point with Bader charges (14 atoms, 200 k-points, spin-polarised): 1.7 min on 16 vCPUs (AMD EPYC)."]}}